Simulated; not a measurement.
{"formula": "K3AuO", "space_group": "Pm-3m", "property": "dielectric response", "method": {"name": "r²SCAN perturbation theory for the field, and r²SCAN+rVV10 finite displacements for the vibrations, at 0 K", "program": "dft", "known_error": "In our tests against measurements, in r²SCAN, electronic permittivities under 5, in transition metals' compounds, were typically 10% off (4 crystals), and static ones under 20 were 4% off (85, mostly measured at room temperature)."}, "notes": ["In our tests on crystals that have gaps under 1.5 eV and no Pb or Bi, the electronic permittivity was up to 40% off.", "The indices and the reflectance, at normal incidence, hold well below the gap and above the vibrations, and the polarisability is by Clausius and Mossotti's relation.", "Tensors have x along a and y in the plane of a and b, and a Born tensor is that of the atom at its site's listed position, with a row for each direction of the field.", "The listed frequencies are harmonic, at Γ and transverse, with each degenerate set given once. Stability away from Γ wasn't calculated.", "The values leave out spin–orbit coupling."], "caution": "Some of these results are doubtful; see the notes after them.", "structure": {"cell": {"a": 5.177}, "sites": [["K", "3c", 0, 0.5, 0.5], ["Au", "1a", 0, 0, 0], ["O", "1b", 0.5, 0.5, 0.5]], "relaxed_in": "r²SCAN+rVV10", "starting_structure": "a measured one from the Crystallography Open Database"}, "values": {"static_permittivity": 12.3, "electronic_permittivity": 4.38, "ionic_permittivity": 7.95, "refractive_index": 2.09, "principal_refractive_indices": [2.092, 2.092, 2.092], "birefringence": 0.0, "reflectance_below_the_gap": 0.125, "electronic_polarisability_Å3_per_formula_unit": 17.5, "static_permittivity_tensor": [[12.3, 0, 0], [0, 12.3, 0], [0, 0, 12.3]], "electronic_permittivity_tensor": [[4.38, 0, 0], [0, 4.38, 0], [0, 0, 4.38]], "born_charges_e": [{"site": "K", "mean": 1.14, "tensor": [[0.9, 0, 0], [0, 1.26, 0], [0, 0, 1.26]]}, {"site": "Au", "mean": -0.91}, {"site": "O", "mean": -2.51}], "infrared_active_frequencies_cm-1": [53, 115, 264], "permittivity_that_each_adds": [1.8, 4.53, 1.62], "other_optical_frequencies_cm-1": [57], "highest_polar_longitudinal_frequency_cm-1": 317}, "ground_state": {"method": "r²SCAN+rVV10", "program": "dft", "energy_above_hull_meV_per_atom": 31, "magnetic_order": "none"}, "notes_on_the_results": {"notes": ["The least direct gap is only 0.71 eV in r²SCAN+rVV10, whose gaps are usually too narrow, so the electronic permittivity and the figures that grow with it may be too large. In our tests r²SCAN's ε∞ was 7% above measurement in GaAs, but 29% in Cu₂O, whose band edge has d states.", "Of the 7.95 that the ions add to the mean permittivity, 4.53 comes from the vibration at 115 cm⁻¹ (kinetic energy 74% K and 26% O), 1.80 from that at 53 cm⁻¹ (54% K and 40% Au) and 1.62 from that at 264 cm⁻¹ (63% O and 37% K). The polar vibrations' mean frequency, weighted by what each adds and taken over inverse squares, is 89 cm⁻¹.", "The lowest optical vibration's kinetic energy is 54% K and 40% Au, and the highest one's 63% O and 37% K.", "The structure's symmetry forbids piezoelectricity.", "The remaining notes are on the crystal's structure and ground state.", "Learned potentials relaxed some other structures of this formula and put them higher, and DFT didn't calculate them, so one may still be lower.", "In our tests on compounds of Rh, Ir, Pd, Pt or Au with oxygen or a halogen, so narrow a gap in r²SCAN+rVV10 was typically 45 to 65% narrower than HSE06's, which may itself be too wide."]}, "run_times": {"this_property": ["r²SCAN+rVV10 finite-difference Γ-point phonons with their ground state (5 atoms, 7×7×7 k-mesh): 14 s on 16 vCPUs (AMD EPYC).", "r²SCAN DFPT permittivity and Born charges with their ground state (5 atoms, 7×7×7 k-mesh, further k-points of its own for the field's response): 25 s on 4 vCPUs (AMD EPYC).", "Together these used 5.4 vCPU-minutes."]}}